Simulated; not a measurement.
{"material": "amorphous SiO₂/largely crystalline HfO₂ with an oxide layer of 75% Ag and 25% Ti", "family": "dipole layers between amorphous silica and largely crystalline hafnia", "design": {"dopant": "Ag", "codopant": "Ti", "share": 25}, "added_cations_1e14_per_cm2": {"Ag": 5.44, "Ti": 1.81}, "method": "Learned potentials made this structure. NEP89 quenched the two films, and PET-MAD relaxed them, and then, with every mass set to 25 u, melted the middle of the stack at 5000 K, held it at 3200 K for 4.5 ps, cooled it to 1400 K in 9 ps and then to 100 K, and relaxed it. r²SCAN at 500 eV (PAW, Γ point, dipole correction) then relaxed it for up to 12 steps, towards 0.12 eV/Å. Atoms tagged 0 stayed where the potentials put them, and those tagged 2 moved as one body. The undoped stacks' and crystalline oxides' values were calculated beforehand in the DFT code, with the same PAW files. A threshold shift is the vacuum step of a blank, which is the same stack with a layer of HfO₂, less this stack's.", "check_against_measurements": "This method missed its check: for six elements, differences between mean shifts were 0.32 V off, where 0.25 was allowed and predicting no change gives 0.44. That supports a large change's direction, and not its size. The other quantities are unchecked. No measured shift was compared for Ag. Measured with Ti alone, in other stacks: about +0.25 V for 1 nm of its oxide (Maeng et al., Applied Physics Letters 96, 082905, 2010).", "limits": "There is no silicon channel, gate metal or fixed charge, and the layer was put at the interface by hand. The potentials have no explicit long-range electrostatics. PET-MAD's energies favour large dipoles more than r²SCAN's do, so it probably exaggerates differences between layers. The slab's free faces can set its gap. The melt's height is fixed by an assumed volume for each oxide, which the added thickness mostly repeats.", "note": "This is one small glass. Its step scatters from glass to glass by 0.6 to 1.2 V, depending on the layer, so only the mean of many is a prediction. A state's shares are as the DFT code divides it among the atoms, and another division would give other shares.", "zero_of_the_shifts": "The blank only adds HfO₂ to HfO₂, which should shift nothing, yet its vacuum step lies 0.26 ± 0.05 V from that of the stack with no layer, for an unknown cause. So the zero of these shifts is unsure by about that much, and those from the blank were mostly more negative than the measured ones.", "threshold_shift_of_all_cells_V": {"mean": -0.882, "standard_error": 0.079, "cells": 122, "mean_from_the_stack_with_no_layer": -0.603}, "r2SCAN": {"vacuum_step_hafnia_less_silica_eV": -0.419, "slab_gap_eV": 2.494, "highest_filled_state_shares": {"O": 0.33, "Si": 0.02, "Hf": 0.01, "Ag": 0.64, "Ti": 0.01}, "lowest_empty_state_shares": {"O": 0.37, "Si": 0.03, "Hf": 0.03, "Ag": 0.31, "Ti": 0.25}, "threshold_shift_V": -1.41, "largest_force_left_eV_per_angstrom": 0.094, "dopants": {"Ag": {"effective_coordination_number": 3.15, "oxygen_bond_angstrom": 2.279, "share_of_its_oxygens_on_Si": 0.67, "share_of_its_oxygens_on_Hf": 0.47}, "Ti": {"effective_coordination_number": 4.0, "oxygen_bond_angstrom": 1.822, "share_of_its_oxygens_on_Si": 0.43, "share_of_its_oxygens_on_Hf": 0.43}}, "Si_O_Si_bridges": 43, "oxygens_on_one_Si": 10, "O_O_bonds": 0}, "structure_from_the_learned_potentials": {"cell_angstrom": [10.5, 10.5, 28.0], "elements": "O O Si O O Si O O O O Si Si O Si O O Si Si Si O Si O O O Si Si O O O O Si Si O O O O Si O O O O O Si O Si Si O Si O O O O Si O O O O O O O O Si O Si Si Si O O Si O O O O O Hf O O O O O O Hf Hf Hf Hf O Hf Hf O O O O O O O Hf O Hf O O O O O O Hf O Hf Hf O O Hf O Hf O O O O O Hf Hf Hf O O Hf O O O Hf O O O Hf Hf O O Hf O O O O Hf Hf O O Ag Ag Ag O O Ti Ag O Ag O Ti O Ag O O", "tags": "100111001101111001110010100101000110100000010100001100010110011111110101211221212111122111112222212112211222112221221111111122221112212212112222111111111111111", "positions_angstrom": [[1.733, 6.779, 9.907], [4.109, 6.675, 7.278], [1.584, 4.051, 7.801], [7.366, 0.322, 14.164], [7.957, 5.559, 10.721], [1.61, 5.298, 10.55], [2.352, 7.379, 5.524], [8.678, 5.124, 7.418], [1.746, 0.47, 12.315], [8.845, 3.116, 9.494], [1.629, 8.667, 6.245], [9.223, 5.817, 11.783], [1.186, 9.322, 10.279], [2.149, 8.272, 9.488], [7.632, 1.295, 11.072], [1.655, 8.47, 7.871], [7.398, 9.168, 8.334], [5.091, 7.898, 14.459], [6.55, 0.174, 10.646], [6.676, 10.206, 16.492], [3.836, 0.393, 6.103], [2.869, 3.189, 7.333], [4.495, 7.854, 12.903], [0.127, 3.354, 7.637], [4.869, 8.245, 11.362], [7.943, 5.652, 6.054], [7.91, 9.407, 5.234], [6.757, 8.22, 14.513], [6.96, 10.434, 7.414], [5.354, 0.753, 9.774], [5.672, 6.67, 7.697], [6.789, 10.482, 5.793], [5.194, 10.15, 5.553], [10.335, 1.033, 10.401], [4.442, 9.155, 15.239], [5.534, 3.272, 6.459], [7.459, 9.541, 15.187], [0.074, 8.82, 5.757], [6.182, 8.06, 8.393], [6.534, 6.389, 6.366], [7.602, 4.289, 5.182], [2.514, 9.981, 5.851], [3.943, 3.288, 6.103], [2.508, 0.884, 9.785], [9.007, 8.393, 5.96], [3.946, 1.347, 9.22], [3.984, 0.674, 7.708], [2.973, 6.073, 6.272], [8.116, 2.613, 7.084], [3.692, 1.853, 5.349], [0.155, 5.188, 11.26], [1.636, 4.218, 9.377], [9.042, 3.619, 7.932], [3.614, 4.779, 5.449], [7.008, 1.477, 5.148], [5.804, 7.054, 10.799], [8.846, 6.849, 5.407], [3.65, 8.482, 10.229], [9.44, 2.731, 12.128], [8.65, 8.45, 7.558], [5.913, 5.393, 8.665], [1.336, 0.397, 10.791], [5.781, 9.609, 11.606], [9.067, 2.046, 10.717], [4.133, 3.689, 11.23], [6.357, 5.609, 10.306], [9.442, 7.361, 12.05], [5.578, 4.47, 11.122], [7.038, 2.917, 5.918], [7.605, 9.706, 9.805], [1.665, 5.462, 7.023], [4.036, 2.876, 9.798], [0.133, 5.976, 22.845], [8.977, 5.179, 13.286], [2.199, 4.236, 18.734], [7.774, 7.717, 20.836], [5.053, 0.722, 21.031], [3.622, 9.435, 19.155], [7.818, 2.465, 22.791], [3.51, 4.275, 17.161], [0.128, 2.476, 22.85], [4.782, 9.366, 17.346], [2.242, 7.716, 18.746], [10.127, 5.964, 17.693], [4.865, 6.008, 17.451], [0.126, 9.478, 22.852], [6.526, 4.216, 22.418], [7.378, 7.741, 18.745], [8.908, 9.605, 18.988], [4.945, 6.388, 15.134], [3.55, 7.68, 17.258], [6.035, 7.689, 17.229], [7.774, 4.214, 20.833], [7.818, 9.462, 22.797], [5.053, 4.221, 21.028], [1.276, 7.727, 22.422], [10.303, 0.724, 21.034], [2.182, 0.695, 18.695], [2.524, 7.733, 20.836], [3.689, 0.742, 17.299], [8.277, 1.582, 16.86], [7.774, 0.713, 20.838], [5.053, 7.725, 21.03], [8.9, 2.472, 19.131], [4.7, 2.655, 17.438], [10.301, 7.726, 21.036], [3.938, 2.472, 21.317], [6.524, 7.717, 22.421], [6.305, 9.598, 18.902], [6.28, 2.323, 18.708], [1.274, 0.726, 22.426], [7.823, 5.961, 22.791], [9.189, 2.471, 21.32], [5.326, 2.01, 15.606], [5.377, 2.47, 22.845], [2.569, 9.478, 22.796], [6.353, 5.95, 18.962], [3.588, 2.54, 19.188], [7.462, 4.204, 18.678], [10.156, 9.27, 17.378], [10.134, 2.594, 17.304], [1.113, 2.455, 18.804], [10.251, 2.781, 15.136], [7.531, 0.724, 18.676], [2.524, 4.224, 20.832], [2.574, 5.976, 22.786], [2.571, 2.48, 22.794], [9.191, 5.97, 21.319], [0.801, 7.623, 17.127], [0.504, 0.66, 17.137], [3.656, 5.946, 19.159], [9.187, 9.473, 21.323], [6.522, 0.716, 22.423], [8.792, 7.555, 17.354], [5.38, 5.97, 22.842], [3.941, 5.973, 21.314], [8.869, 5.882, 19.264], [10.303, 4.221, 21.034], [1.095, 5.993, 19.104], [1.117, 9.438, 18.89], [1.278, 4.224, 22.42], [3.936, 9.474, 21.321], [5.376, 9.47, 22.849], [2.524, 0.73, 20.839], [0.897, 1.436, 13.939], [7.259, 5.519, 15.203], [9.503, 8.946, 10.651], [0.781, 4.334, 17.202], [6.042, 4.286, 17.123], [9.195, 3.414, 13.787], [3.938, 0.847, 13.707], [9.054, 9.4, 15.558], [4.641, 4.48, 14.024], [8.779, 4.399, 17.154], [7.057, 1.646, 15.395], [4.16, 2.859, 12.595], [9.665, 8.299, 13.865], [2.941, 4.864, 11.384], [7.551, 3.128, 14.416]]}, "structure_after_r2SCAN": {"cell_angstrom": [10.5, 10.5, 28.0], "elements": "O O Si O O Si O O O O Si Si O Si O O Si Si Si O Si O O O Si Si O O O O Si Si O O O O Si O O O O O Si O Si Si O Si O O O O Si O O O O O O O O Si O Si Si Si O O Si O O O O O Hf O O O O O O Hf Hf Hf Hf O Hf Hf O O O O O O O Hf O Hf O O O O O O Hf O Hf Hf O O Hf O Hf O O O O O Hf Hf Hf O O Hf O O O Hf O O O Hf Hf O O Hf O O O O Hf Hf O O Ag Ag Ag O O Ti Ag O Ag O Ti O Ag O O", "tags": "100111001101111001110010100101000110100000010100001100010110011111110101211221212111122111112222212112211222112221221111111122221112212212112222111111111111111", "positions_angstrom": [[1.634, 6.84, 9.928], [4.109, 6.675, 7.278], [1.584, 4.051, 7.801], [6.33, 0.451, 13.807], [7.928, 5.671, 10.671], [1.566, 5.348, 10.542], [2.352, 7.379, 5.524], [8.678, 5.124, 7.418], [1.388, 0.566, 12.275], [8.754, 3.169, 9.474], [1.629, 8.667, 6.245], [9.188, 5.869, 11.759], [1.138, 9.386, 10.223], [2.08, 8.306, 9.455], [7.548, 1.286, 11.044], [1.655, 8.47, 7.871], [7.398, 9.168, 8.334], [4.271, 7.992, 14.184], [6.476, 0.14, 10.64], [5.704, 10.373, 16.176], [3.836, 0.393, 6.103], [2.869, 3.189, 7.333], [3.932, 7.931, 12.577], [0.127, 3.354, 7.637], [4.706, 8.238, 11.194], [7.943, 5.652, 6.054], [7.91, 9.407, 5.234], [5.918, 8.309, 14.307], [6.96, 10.434, 7.414], [5.282, 0.759, 9.8], [5.672, 6.67, 7.697], [6.789, 10.482, 5.793], [5.194, 10.15, 5.553], [10.216, 1.072, 10.24], [3.54, 9.267, 14.853], [5.534, 3.272, 6.459], [6.501, 9.722, 14.879], [0.074, 8.82, 5.757], [6.182, 8.06, 8.393], [6.534, 6.389, 6.366], [7.602, 4.289, 5.182], [2.514, 9.981, 5.851], [3.943, 3.288, 6.103], [2.453, 0.978, 9.81], [9.007, 8.393, 5.96], [3.903, 1.373, 9.208], [3.984, 0.674, 7.708], [2.973, 6.073, 6.272], [8.116, 2.613, 7.084], [3.692, 1.853, 5.349], [0.121, 5.204, 11.277], [1.585, 4.262, 9.37], [9.042, 3.619, 7.932], [3.614, 4.779, 5.449], [7.008, 1.477, 5.148], [5.644, 6.988, 10.8], [8.846, 6.849, 5.407], [3.625, 8.536, 9.976], [9.303, 2.771, 12.038], [8.65, 8.45, 7.558], [5.913, 5.393, 8.665], [1.202, 0.464, 10.713], [5.711, 9.504, 11.506], [8.961, 2.054, 10.647], [4.104, 3.712, 11.121], [6.322, 5.602, 10.3], [9.518, 7.388, 12.076], [5.6, 4.409, 11.094], [7.038, 2.917, 5.918], [7.584, 9.718, 9.798], [1.665, 5.462, 7.023], [4.038, 2.934, 9.67], [-1.045, 6.169, 22.441], [8.738, 5.227, 13.2], [1.084, 4.435, 18.332], [6.595, 7.91, 20.432], [3.875, 0.915, 20.627], [2.477, 9.641, 18.741], [6.639, 2.658, 22.386], [2.402, 4.455, 16.755], [-1.05, 2.669, 22.446], [3.69, 9.551, 16.969], [1.122, 7.897, 18.339], [9.013, 6.164, 17.295], [3.759, 6.193, 17.072], [-1.052, 9.672, 22.447], [5.347, 4.41, 22.014], [6.262, 7.931, 18.35], [7.764, 9.796, 18.612], [3.996, 6.51, 14.841], [2.447, 7.883, 16.853], [4.921, 7.883, 16.866], [6.595, 4.408, 20.428], [6.639, 9.655, 22.392], [3.874, 4.415, 20.624], [0.097, 7.92, 22.018], [9.124, 0.917, 20.63], [1.081, 0.873, 18.294], [1.345, 7.926, 20.431], [2.603, 0.927, 16.865], [7.24, 1.765, 16.469], [6.595, 0.907, 20.434], [3.874, 7.918, 20.626], [7.754, 2.675, 18.745], [3.595, 2.835, 17.035], [9.122, 7.92, 20.631], [2.759, 2.666, 20.913], [5.346, 7.91, 22.017], [5.15, 9.791, 18.534], [5.158, 2.494, 18.3], [0.095, 0.92, 22.021], [6.644, 6.154, 22.387], [8.01, 2.664, 20.915], [4.387, 2.215, 15.259], [4.198, 2.663, 22.441], [1.39, 9.671, 22.391], [5.219, 6.136, 18.572], [2.462, 2.719, 18.77], [6.339, 4.391, 18.283], [9.072, 9.463, 17.053], [9.063, 2.769, 17.0], [-0.003, 2.644, 18.47], [9.477, 2.759, 14.922], [6.388, 0.895, 18.267], [1.346, 4.418, 20.428], [1.396, 6.17, 22.382], [1.393, 2.673, 22.39], [8.012, 6.164, 20.915], [-0.302, 7.82, 16.734], [-0.526, 0.831, 16.805], [2.5, 6.138, 18.753], [8.008, 9.667, 20.918], [5.344, 0.91, 22.018], [7.683, 7.775, 16.954], [4.202, 6.164, 22.438], [2.762, 6.167, 20.909], [7.72, 6.079, 18.844], [9.124, 4.415, 20.63], [-0.049, 6.191, 18.71], [-0.01, 9.61, 18.55], [0.1, 4.417, 22.016], [2.758, 9.667, 20.916], [4.197, 9.663, 22.444], [1.345, 0.924, 20.434], [0.347, 1.307, 13.982], [6.374, 5.546, 14.902], [9.467, 8.969, 10.684], [-0.336, 4.523, 16.839], [4.932, 4.472, 16.746], [8.571, 3.446, 13.561], [3.331, 0.812, 13.507], [8.11, 9.672, 15.183], [3.897, 4.517, 13.866], [7.671, 4.578, 16.745], [6.108, 1.865, 14.971], [3.945, 2.824, 12.427], [8.977, 8.513, 13.68], [2.972, 4.957, 11.272], [6.816, 3.254, 13.982]]}, "run_times": ["melt and quench of 2 cells with the learned potential PET-MAD, 64 runs (159 atoms): 2,038 to 5,096 s each on 4 vCPUs (AMD EPYC, Intel Xeon).", "r²SCAN relaxation, 122 runs (159 atoms): 91 to 1,051 s each on 16 vCPUs (AMD EPYC, Intel Xeon).", "HSE06 single point, 4 runs (159 atoms): 439 to 852 s each on 16 vCPUs (AMD EPYC, Intel Xeon)."]}